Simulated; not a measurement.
{"series": "A molecule breaks one of a surface atom's bonds (the etchant: HX; the proton's relay: none; the surface: Si(100)-(2×1), with one X on each dimer atom; the site: 1; the bond: to *Ge (a back bond); the atom's end groups: X; the atom's bonds to the solid: 3; the atom's replaced neighbours: 1 Ge)", "what_changes": "the halogen X", "about": "These values are gathered from the members' own records, and the series may have further members that aren't given here. A pair of members is compared in the methods that have both. The methods disagree on it if two put it in opposite orders, each by more than any stated margin, and it's otherwise too close to tell if one is within that margin. Signs are counted likewise. A percentage is null where the mean size is within the margin. Agreement between methods doesn't show that they're right.", "quantities": [{"quantity": "the barrier from the lowest earlier minimum on the surface to the saddle, in eV", "methods_and_checks": ["Plane-wave PAW DFT on slabs in VASP 6.6.1, with no zero-point terms. A learned potential proposed the structures, r²SCAN+rVV10 converged them, and any other method is a single point on those. Where 17 saddles from the same search were set against experiments, mostly for small molecules on silicon and metals, r²SCAN+rVV10's energy from the gas was off by 0.38 eV on average (70% of their mean size), and too low in 16. Against seven measured activation energies of eliminations from silanes, halodisilanes and germanes in the gas, r²SCAN+rVV10 with zero-point terms was off by 0.18 eV on average (8%), and missed our mark on the changes between like reactions (0.28 eV off, or about 100% of their mean size). On those molecules ωB97M-V (7%) and CCSD(T) (5%) met our marks. The highest step of one atom's removal didn't predict the measured activation energies of eight whole etches of Si and SiO₂, and missed our mark. Three of those, all by halogens or their atoms, had a stage for which no path to a stable product was found, and the other five were off by 0.8 eV on average (about 80%). These checks, and any counts of repeated searches, are from calculations in our DFT code, another code. The quickest 26 of 28 steps that were searched afresh in both codes had the same sort of outcome, though in one a search found only a part of the path. Their r²SCAN+rVV10 barriers and other energies differed by a mean 0.018 eV (under 2%), and by at most 0.05 eV but for two reaction energies (0.13 and 0.28 eV), whose searches probably found different products. The other 2 weren't compared. RPBE has no dispersion term, so can put a state that dispersion binds, as it does a large adsorbed molecule, far too high. The methods' agreement is therefore also counted without it. A value “on a cluster” is a hybrid's on the slab, corrected to the named method on a cluster that is cut from it, and so isn't independent of that hybrid's."], "members": [{"member": "F", "r²SCAN+rVV10": 1.44, "HSE06-D3(BJ)": 1.57, "rev-vdW-DF2": 1.37, "RPBE": 1.46, "ωB97M-V on a cluster": 1.59}, {"member": "Cl", "r²SCAN+rVV10": 1.68, "HSE06-D3(BJ)": 1.73, "rev-vdW-DF2": 1.52, "RPBE": 2.23, "ωB97M-V on a cluster": 1.87}], "agreement": {"margin": 0.03, "all methods but RPBE and ωB97M-V on a cluster": {"on_each_member's_sign": {"agree": 2, "disagree": 0}, "on_each_pair's_order": {"agree": 1, "disagree": 0}}, "all methods": {"on_each_member's_sign": {"agree": 2, "disagree": 0}, "on_each_pair's_order": {"agree": 1, "disagree": 0}}, "HSE06-D3(BJ) against r²SCAN+rVV10": {"on_each_member's_sign": {"agree": 2, "disagree": 0}, "on_each_pair's_order": {"agree": 1, "disagree": 0}, "mean_difference": 0.09, "mean_absolute_difference_as_percent_of_the_mean_size": 5.8, "mean_absolute_difference_in_changes_between_members_as_percent_of_their_mean_size": 33.3}, "rev-vdW-DF2 against r²SCAN+rVV10": {"on_each_member's_sign": {"agree": 2, "disagree": 0}, "on_each_pair's_order": {"agree": 1, "disagree": 0}, "mean_difference": -0.115, "mean_absolute_difference_as_percent_of_the_mean_size": 7.4, "mean_absolute_difference_in_changes_between_members_as_percent_of_their_mean_size": 37.5}, "RPBE against r²SCAN+rVV10": {"on_each_member's_sign": {"agree": 2, "disagree": 0}, "on_each_pair's_order": {"agree": 1, "disagree": 0}, "mean_difference": 0.285, "mean_absolute_difference_as_percent_of_the_mean_size": 18.3, "mean_absolute_difference_in_changes_between_members_as_percent_of_their_mean_size": 220.8}, "ωB97M-V on a cluster against r²SCAN+rVV10": {"on_each_member's_sign": {"agree": 2, "disagree": 0}, "on_each_pair's_order": {"agree": 1, "disagree": 0}, "mean_difference": 0.17, "mean_absolute_difference_as_percent_of_the_mean_size": 10.9, "mean_absolute_difference_in_changes_between_members_as_percent_of_their_mean_size": 16.7}}}, {"quantity": "the largest rise on the whole way from the reactants to the products, any desorption included, in eV", "methods_and_checks": ["Plane-wave PAW DFT on slabs in VASP 6.6.1, with no zero-point terms. A learned potential proposed the structures, r²SCAN+rVV10 converged them, and any other method is a single point on those. Where 17 saddles from the same search were set against experiments, mostly for small molecules on silicon and metals, r²SCAN+rVV10's energy from the gas was off by 0.38 eV on average (70% of their mean size), and too low in 16. Against seven measured activation energies of eliminations from silanes, halodisilanes and germanes in the gas, r²SCAN+rVV10 with zero-point terms was off by 0.18 eV on average (8%), and missed our mark on the changes between like reactions (0.28 eV off, or about 100% of their mean size). On those molecules ωB97M-V (7%) and CCSD(T) (5%) met our marks. The highest step of one atom's removal didn't predict the measured activation energies of eight whole etches of Si and SiO₂, and missed our mark. Three of those, all by halogens or their atoms, had a stage for which no path to a stable product was found, and the other five were off by 0.8 eV on average (about 80%). These checks, and any counts of repeated searches, are from calculations in our DFT code, another code. The quickest 26 of 28 steps that were searched afresh in both codes had the same sort of outcome, though in one a search found only a part of the path. Their r²SCAN+rVV10 barriers and other energies differed by a mean 0.018 eV (under 2%), and by at most 0.05 eV but for two reaction energies (0.13 and 0.28 eV), whose searches probably found different products. The other 2 weren't compared. RPBE has no dispersion term, so can put a state that dispersion binds, as it does a large adsorbed molecule, far too high. The methods' agreement is therefore also counted without it. A value “on a cluster” is a hybrid's on the slab, corrected to the named method on a cluster that is cut from it, and so isn't independent of that hybrid's."], "members": [{"member": "F", "r²SCAN+rVV10": 1.44, "HSE06-D3(BJ)": 1.57, "rev-vdW-DF2": 1.37, "RPBE": 1.46, "ωB97M-V on a cluster": 1.59}, {"member": "Cl", "r²SCAN+rVV10": 1.68, "HSE06-D3(BJ)": 1.73, "rev-vdW-DF2": 1.52, "RPBE": 2.3, "ωB97M-V on a cluster": 1.87}], "agreement": {"margin": 0.03, "all methods but RPBE and ωB97M-V on a cluster": {"on_each_member's_sign": {"agree": 2, "disagree": 0}, "on_each_pair's_order": {"agree": 1, "disagree": 0}}, "all methods": {"on_each_member's_sign": {"agree": 2, "disagree": 0}, "on_each_pair's_order": {"agree": 1, "disagree": 0}}, "HSE06-D3(BJ) against r²SCAN+rVV10": {"on_each_member's_sign": {"agree": 2, "disagree": 0}, "on_each_pair's_order": {"agree": 1, "disagree": 0}, "mean_difference": 0.09, "mean_absolute_difference_as_percent_of_the_mean_size": 5.8, "mean_absolute_difference_in_changes_between_members_as_percent_of_their_mean_size": 33.3}, "rev-vdW-DF2 against r²SCAN+rVV10": {"on_each_member's_sign": {"agree": 2, "disagree": 0}, "on_each_pair's_order": {"agree": 1, "disagree": 0}, "mean_difference": -0.115, "mean_absolute_difference_as_percent_of_the_mean_size": 7.4, "mean_absolute_difference_in_changes_between_members_as_percent_of_their_mean_size": 37.5}, "RPBE against r²SCAN+rVV10": {"on_each_member's_sign": {"agree": 2, "disagree": 0}, "on_each_pair's_order": {"agree": 1, "disagree": 0}, "mean_difference": 0.32, "mean_absolute_difference_as_percent_of_the_mean_size": 20.5, "mean_absolute_difference_in_changes_between_members_as_percent_of_their_mean_size": 250.0}, "ωB97M-V on a cluster against r²SCAN+rVV10": {"on_each_member's_sign": {"agree": 2, "disagree": 0}, "on_each_pair's_order": {"agree": 1, "disagree": 0}, "mean_difference": 0.17, "mean_absolute_difference_as_percent_of_the_mean_size": 10.9, "mean_absolute_difference_in_changes_between_members_as_percent_of_their_mean_size": 16.7}}}, {"quantity": "the saddle's energy from the gas, in eV", "methods_and_checks": ["Plane-wave PAW DFT on slabs in VASP 6.6.1, with no zero-point terms. A learned potential proposed the structures, r²SCAN+rVV10 converged them, and any other method is a single point on those. Where 17 saddles from the same search were set against experiments, mostly for small molecules on silicon and metals, r²SCAN+rVV10's energy from the gas was off by 0.38 eV on average (70% of their mean size), and too low in 16. Against seven measured activation energies of eliminations from silanes, halodisilanes and germanes in the gas, r²SCAN+rVV10 with zero-point terms was off by 0.18 eV on average (8%), and missed our mark on the changes between like reactions (0.28 eV off, or about 100% of their mean size). On those molecules ωB97M-V (7%) and CCSD(T) (5%) met our marks. The highest step of one atom's removal didn't predict the measured activation energies of eight whole etches of Si and SiO₂, and missed our mark. Three of those, all by halogens or their atoms, had a stage for which no path to a stable product was found, and the other five were off by 0.8 eV on average (about 80%). These checks, and any counts of repeated searches, are from calculations in our DFT code, another code. The quickest 26 of 28 steps that were searched afresh in both codes had the same sort of outcome, though in one a search found only a part of the path. Their r²SCAN+rVV10 barriers and other energies differed by a mean 0.018 eV (under 2%), and by at most 0.05 eV but for two reaction energies (0.13 and 0.28 eV), whose searches probably found different products. The other 2 weren't compared. RPBE has no dispersion term, so can put a state that dispersion binds, as it does a large adsorbed molecule, far too high. The methods' agreement is therefore also counted without it. A value “on a cluster” is a hybrid's on the slab, corrected to the named method on a cluster that is cut from it, and so isn't independent of that hybrid's."], "members": [{"member": "F", "r²SCAN+rVV10": 1.03, "HSE06-D3(BJ)": 1.26, "rev-vdW-DF2": 1.04, "RPBE": 1.46, "ωB97M-V on a cluster": 1.26}, {"member": "Cl", "r²SCAN+rVV10": 1.51, "HSE06-D3(BJ)": 1.58, "rev-vdW-DF2": 1.37, "RPBE": 2.3, "ωB97M-V on a cluster": 1.73}], "agreement": {"margin": 0.03, "all methods but RPBE and ωB97M-V on a cluster": {"on_each_member's_sign": {"agree": 2, "disagree": 0}, "on_each_pair's_order": {"agree": 1, "disagree": 0}}, "all methods": {"on_each_member's_sign": {"agree": 2, "disagree": 0}, "on_each_pair's_order": {"agree": 1, "disagree": 0}}, "HSE06-D3(BJ) against r²SCAN+rVV10": {"on_each_member's_sign": {"agree": 2, "disagree": 0}, "on_each_pair's_order": {"agree": 1, "disagree": 0}, "mean_difference": 0.15, "mean_absolute_difference_as_percent_of_the_mean_size": 11.8, "mean_absolute_difference_in_changes_between_members_as_percent_of_their_mean_size": 33.3}, "rev-vdW-DF2 against r²SCAN+rVV10": {"on_each_member's_sign": {"agree": 2, "disagree": 0}, "on_each_pair's_order": {"agree": 1, "disagree": 0}, "mean_difference": -0.065, "mean_absolute_difference_as_percent_of_the_mean_size": 5.9, "mean_absolute_difference_in_changes_between_members_as_percent_of_their_mean_size": 31.2}, "RPBE against r²SCAN+rVV10": {"on_each_member's_sign": {"agree": 2, "disagree": 0}, "on_each_pair's_order": {"agree": 1, "disagree": 0}, "mean_difference": 0.61, "mean_absolute_difference_as_percent_of_the_mean_size": 48.0, "mean_absolute_difference_in_changes_between_members_as_percent_of_their_mean_size": 75.0}, "ωB97M-V on a cluster against r²SCAN+rVV10": {"on_each_member's_sign": {"agree": 2, "disagree": 0}, "on_each_pair's_order": {"agree": 1, "disagree": 0}, "mean_difference": 0.225, "mean_absolute_difference_as_percent_of_the_mean_size": 17.7, "mean_absolute_difference_in_changes_between_members_as_percent_of_their_mean_size": 2.1}}}, {"quantity": "the adsorption energy, in eV", "methods_and_checks": ["Plane-wave PAW DFT on slabs in VASP 6.6.1, with no zero-point terms. A learned potential proposed the structures, r²SCAN+rVV10 converged them, and any other method is a single point on those. Where 17 saddles from the same search were set against experiments, mostly for small molecules on silicon and metals, r²SCAN+rVV10's energy from the gas was off by 0.38 eV on average (70% of their mean size), and too low in 16. Against seven measured activation energies of eliminations from silanes, halodisilanes and germanes in the gas, r²SCAN+rVV10 with zero-point terms was off by 0.18 eV on average (8%), and missed our mark on the changes between like reactions (0.28 eV off, or about 100% of their mean size). On those molecules ωB97M-V (7%) and CCSD(T) (5%) met our marks. The highest step of one atom's removal didn't predict the measured activation energies of eight whole etches of Si and SiO₂, and missed our mark. Three of those, all by halogens or their atoms, had a stage for which no path to a stable product was found, and the other five were off by 0.8 eV on average (about 80%). These checks, and any counts of repeated searches, are from calculations in our DFT code, another code. The quickest 26 of 28 steps that were searched afresh in both codes had the same sort of outcome, though in one a search found only a part of the path. Their r²SCAN+rVV10 barriers and other energies differed by a mean 0.018 eV (under 2%), and by at most 0.05 eV but for two reaction energies (0.13 and 0.28 eV), whose searches probably found different products. The other 2 weren't compared. RPBE has no dispersion term, so can put a state that dispersion binds, as it does a large adsorbed molecule, far too high. The methods' agreement is therefore also counted without it. A value “on a cluster” is a hybrid's on the slab, corrected to the named method on a cluster that is cut from it, and so isn't independent of that hybrid's."], "members": [{"member": "F", "r²SCAN+rVV10": -0.41, "HSE06-D3(BJ)": -0.3, "rev-vdW-DF2": -0.34, "RPBE": 0.0, "ωB97M-V on a cluster": -0.33}, {"member": "Cl", "r²SCAN+rVV10": -0.17, "HSE06-D3(BJ)": -0.16, "rev-vdW-DF2": -0.15, "RPBE": 0.07, "ωB97M-V on a cluster": -0.14}], "agreement": {"margin": 0.03, "all methods but RPBE and ωB97M-V on a cluster": {"on_each_member's_sign": {"agree": 2, "disagree": 0}, "on_each_pair's_order": {"agree": 1, "disagree": 0}}, "all methods": {"on_each_member's_sign": {"agree": 0, "disagree": 1, "too_close_to_tell": 1}, "on_each_pair's_order": {"agree": 1, "disagree": 0}}, "HSE06-D3(BJ) against r²SCAN+rVV10": {"on_each_member's_sign": {"agree": 2, "disagree": 0}, "on_each_pair's_order": {"agree": 1, "disagree": 0}, "mean_difference": 0.06, "mean_absolute_difference_as_percent_of_the_mean_size": 20.7, "mean_absolute_difference_in_changes_between_members_as_percent_of_their_mean_size": 41.7}, "rev-vdW-DF2 against r²SCAN+rVV10": {"on_each_member's_sign": {"agree": 2, "disagree": 0}, "on_each_pair's_order": {"agree": 1, "disagree": 0}, "mean_difference": 0.045, "mean_absolute_difference_as_percent_of_the_mean_size": 15.5, "mean_absolute_difference_in_changes_between_members_as_percent_of_their_mean_size": 20.8}, "RPBE against r²SCAN+rVV10": {"on_each_member's_sign": {"agree": 0, "disagree": 1, "too_close_to_tell": 1}, "on_each_pair's_order": {"agree": 1, "disagree": 0}, "mean_difference": 0.325, "mean_absolute_difference_as_percent_of_the_mean_size": 112.1, "mean_absolute_difference_in_changes_between_members_as_percent_of_their_mean_size": 70.8}, "ωB97M-V on a cluster against r²SCAN+rVV10": {"on_each_member's_sign": {"agree": 2, "disagree": 0}, "on_each_pair's_order": {"agree": 1, "disagree": 0}, "mean_difference": 0.055, "mean_absolute_difference_as_percent_of_the_mean_size": 19.0, "mean_absolute_difference_in_changes_between_members_as_percent_of_their_mean_size": 20.8}}}, {"quantity": "the reaction energy, in eV", "methods_and_checks": ["Plane-wave PAW DFT on slabs in VASP 6.6.1, with no zero-point terms. A learned potential proposed the structures, r²SCAN+rVV10 converged them, and any other method is a single point on those. Where 17 saddles from the same search were set against experiments, mostly for small molecules on silicon and metals, r²SCAN+rVV10's energy from the gas was off by 0.38 eV on average (70% of their mean size), and too low in 16. Against seven measured activation energies of eliminations from silanes, halodisilanes and germanes in the gas, r²SCAN+rVV10 with zero-point terms was off by 0.18 eV on average (8%), and missed our mark on the changes between like reactions (0.28 eV off, or about 100% of their mean size). On those molecules ωB97M-V (7%) and CCSD(T) (5%) met our marks. The highest step of one atom's removal didn't predict the measured activation energies of eight whole etches of Si and SiO₂, and missed our mark. Three of those, all by halogens or their atoms, had a stage for which no path to a stable product was found, and the other five were off by 0.8 eV on average (about 80%). These checks, and any counts of repeated searches, are from calculations in our DFT code, another code. The quickest 26 of 28 steps that were searched afresh in both codes had the same sort of outcome, though in one a search found only a part of the path. Their r²SCAN+rVV10 barriers and other energies differed by a mean 0.018 eV (under 2%), and by at most 0.05 eV but for two reaction energies (0.13 and 0.28 eV), whose searches probably found different products. The other 2 weren't compared. RPBE has no dispersion term, so can put a state that dispersion binds, as it does a large adsorbed molecule, far too high. The methods' agreement is therefore also counted without it. A value “on a cluster” is a hybrid's on the slab, corrected to the named method on a cluster that is cut from it, and so isn't independent of that hybrid's."], "members": [{"member": "F", "r²SCAN+rVV10": -0.66, "HSE06-D3(BJ)": -0.41, "rev-vdW-DF2": -0.51, "RPBE": -0.1, "ωB97M-V on a cluster": -0.57}, {"member": "Cl", "r²SCAN+rVV10": 0.29, "HSE06-D3(BJ)": 0.36, "rev-vdW-DF2": 0.28, "RPBE": 1.1, "ωB97M-V on a cluster": 0.3}], "agreement": {"margin": 0.03, "all methods but RPBE and ωB97M-V on a cluster": {"on_each_member's_sign": {"agree": 2, "disagree": 0}, "on_each_pair's_order": {"agree": 1, "disagree": 0}}, "all methods": {"on_each_member's_sign": {"agree": 2, "disagree": 0}, "on_each_pair's_order": {"agree": 1, "disagree": 0}}, "HSE06-D3(BJ) against r²SCAN+rVV10": {"on_each_member's_sign": {"agree": 2, "disagree": 0}, "on_each_pair's_order": {"agree": 1, "disagree": 0}, "mean_difference": 0.16, "mean_absolute_difference_as_percent_of_the_mean_size": 33.7, "mean_absolute_difference_in_changes_between_members_as_percent_of_their_mean_size": 18.9}, "rev-vdW-DF2 against r²SCAN+rVV10": {"on_each_member's_sign": {"agree": 2, "disagree": 0}, "on_each_pair's_order": {"agree": 1, "disagree": 0}, "mean_difference": 0.07, "mean_absolute_difference_as_percent_of_the_mean_size": 16.8, "mean_absolute_difference_in_changes_between_members_as_percent_of_their_mean_size": 16.8}, "RPBE against r²SCAN+rVV10": {"on_each_member's_sign": {"agree": 2, "disagree": 0}, "on_each_pair's_order": {"agree": 1, "disagree": 0}, "mean_difference": 0.685, "mean_absolute_difference_as_percent_of_the_mean_size": 144.2, "mean_absolute_difference_in_changes_between_members_as_percent_of_their_mean_size": 26.3}, "ωB97M-V on a cluster against r²SCAN+rVV10": {"on_each_member's_sign": {"agree": 2, "disagree": 0}, "on_each_pair's_order": {"agree": 1, "disagree": 0}, "mean_difference": 0.05, "mean_absolute_difference_as_percent_of_the_mean_size": 10.5, "mean_absolute_difference_in_changes_between_members_as_percent_of_their_mean_size": 8.4}}}]}